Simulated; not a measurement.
{"formula": "CuCo2S4", "space_group": "Fd-3m", "property": "relaxed structure and formation energy", "method": {"name": "r²SCAN", "program": "dft", "known_error": "On compounds other than oxides and halides in our tests, it missed measured formation enthalpies by 0.06 eV per atom and volumes by 1.6% on average."}, "notes": ["A learned potential took the relaxation's first steps, and DFT finished it. No distortion of lower symmetry was looked for, except any that an order of spins or orbitals brings, so the crystal may be unstable against one.", "The hull is built from a list of measured and predicted phases of these elements, in the same method. Most of those were relaxed by a learned potential and then loosely by DFT, which in a few left the potential's cell as it was.", "In our tests the cohesive energies of 22 transition metals missed by 0.4 eV per atom on average, and a compound carries its elements' errors in proportion.", "The states at the Fermi level are averaged over about 0.1 eV.", "Our list of phases has no other structure of this formula, so none was compared."], "structure": {"origin_choice": 2, "cell": {"a": 9.427}, "sites": [["Cu", "8a", 0.125, 0.125, 0.125], ["Co", "16d", 0.5, 0.5, 0.5], ["S", "32e", 0.2621, 0.2621, 0.2621]], "relaxed_in": "r²SCAN", "before_relaxation": {"source": "a measured one from the Crystallography Open Database", "space_group": "Fd-3m", "origin_choice": 2, "cell": {"a": 9.464}, "sites": [["Cu", "8a", 0.125, 0.125, 0.125], ["Co", "16d", 0.5, 0.5, 0.5], ["S", "32e", 0.258, 0.258, 0.258]]}}, "values": {"formation_energy_eV_per_atom": -0.516, "energy_above_hull_meV_per_atom": 0, "cohesive_energy_eV_per_atom": 4.11, "band_gap_eV": 0.0, "states_at_fermi_level_per_eV_per_atom": 0.58, "unenhanced_sommerfeld_coefficient_mJ_per_K2_per_mol_of_atoms": 1.36, "density_g_per_cm3": 4.91, "volume_Å3_per_atom": 14.96, "magnetic_order": "none", "dimensions_of_bonding": 3, "is_polar": false, "nearest_neighbours_Å": {"Cu–S": 2.24, "Co–S": 2.25}, "neighbours": {"Cu": "4 S at 2.24 Å [CuS₄ tetrahedron]", "Co": "6 S at 2.25 Å [CoS₆ octahedron, angles 84 to 96°]", "S": "1 Cu at 2.24 Å and 3 Co at 2.25 Å"}, "shortest_distances_of_other_pairs_Å": {"Co–Co": 3.33, "Cu–Co": 3.91}, "lowest_mixture_of_other_formulas": [{"formula": "CuCo5S8", "space_group": "F-43m", "share_of_atoms": 0.667, "formation_energy_eV_per_atom": -0.529, "structure_is_from": "the Materials Project"}, {"formula": "CuS", "space_group": "R-3m", "share_of_atoms": 0.191, "formation_energy_eV_per_atom": -0.293, "structure_is_from": "our own calculations"}, {"formula": "CoS2", "space_group": "Pa-3", "share_of_atoms": 0.143, "formation_energy_eV_per_atom": -0.46, "structure_is_from": "the Materials Project"}], "energy_above_that_mixture_meV_per_atom": -41}, "measured": ["Measured at an unlisted temperature: a = 9.464 Å (Riedel and Horvath, Materials Research Bulletin, 1973; COD 9009690). The relaxed volume is 1.2% smaller. In the measured cell, the relaxed fractional coordinates put every atom within 0.07 Å of its measured place.", "Measurements find no magnetic order, by magnetic susceptibility, on a polycrystal (a Pauli paramagnet above its superconducting transition; Jin et al., arXiv:2107.09848, 2021).", "The measured superconducting critical temperature is 4.2 K, by resistivity, susceptibility and heat capacity, on a polycrystal (Jin et al., arXiv:2107.09848, 2021).", "Measured: density 4.84 g/cm³ (carrollite).", "Measured: density 4.85 g/cm³ (carrollite, mineral, specific gravity).", "Measured: density 4.83 g/cm³ (carrollite, calculated from X-ray cell).", "Measured: volume 15.14 Å³/atom (diffraction)."], "notes_on_the_results": {"notes": ["The formation energy is relative to fcc Cu, ferromagnetic fcc Co (lower in r²SCAN than its usual form) and orthorhombic S₈.", "The CuS in the mixture lies 8 meV per atom below a measured form, which is in space group P6_3/mmc (COD 9009723).", "The relaxed crystal is itself among the listed phases, one from the Materials Project, and the Materials Project or the COD lists a sample in its space group.", "No lower state came from starting with parallel or opposed spins."]}, "run_times": {"relaxation_and_ground_state": ["r²SCAN single point, 14 runs (14 atoms): from 4 s (6×6×6 k-mesh, light settings) to 85 s (5×5×5 k-mesh, spin-polarised, light settings) on 4 vCPUs (AMD EPYC), summing to 6.6 min.", "r²SCAN single point, 8 runs (spin-polarised, light settings): from 26 s (28 atoms, 108 k-points) to 2.6 min (28 atoms, 64 k-points) on 16 vCPUs, summing to 8.7 min.", "r²SCAN relaxation (14 atoms, 6×6×6 k-mesh, 5 steps): 19 s on 4 vCPUs (AMD EPYC).", "r²SCAN single point with band energies (14 atoms, 6×6×6 k-mesh, bands at 45 k-points): 9 s on 4 vCPUs (AMD EPYC).", "Together these used 2.8 vCPU-hours."]}}